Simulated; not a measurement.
{"formula": "Gd2Cu(SO4)2(TeO3)2", "space_group": "P-1", "property": "Bader charges", "method": {"name": "r²SCAN+U (U = 3 eV on Cu), with Bader's analysis of the density", "program": "our DFT code", "known_error": "In our tests on over 100 crystals, our DFT code's and VASP's mean charges of an element differed by 0.01 e in the median, and by about 0.3 e at most, in perchlorates, where our DFT code's match a calculation with all the electrons."}, "notes": ["Sites are numbered by element in the order of the structure's list, and are given only where an element's atoms differ by 0.05 e or more.", "A Bader charge is not an oxidation state: in a salt it's usually smaller, and in an alloy it also counts how the atoms share the space.", "Our own script averages the atoms' charges, and gives any maximum of the density on a bond between two like atoms of a non-metal or metalloid to those atoms.", "The values leave out spin–orbit coupling.", "The remaining notes are on the crystal's structure and ground state.", "In our tests on ten oxides and oxychlorides of divalent Cu, the gap in r²SCAN with a U missed measured ones by 0.4 eV on average, and was from 1.0 too narrow to 0.4 too wide.", "r²SCAN+U can choose the wrong magnetic order, or give one to a crystal that really has none."], "caution": "The crystal's structure or ground state is in some doubt; see the notes after the results.", "values": {"mean_charges_e": {"Gd": 2.29, "Cu": 1.27, "Te": 2.43, "S": 4.08, "O": -1.35}, "charges_of_unlike_sites_e": {"O1": -1.42, "O2": -1.42, "O3": -1.43, "O4": -1.23, "O5": -1.27, "O6": -1.24, "O7": -1.43}, "mean_basin_volumes_Å3": {"Gd": 14.3, "Cu": 8.9, "Te": 18.1, "S": 3.5, "O": 14.7}}, "structure": {"cell": {"a": 5.196, "b": 7.909, "c": 8.196, "alpha": 62.34, "beta": 74.11, "gamma": 85.33}, "sites": [["Gd", "2i", 0.0688, 0.2503, 0.5198], ["Cu", "1a", 0, 0, 0], ["Te", "2i", 0.4914, 0.7299, 0.1512], ["S", "2i", 0.2547, 0.7459, 0.7531], ["O", "2i", 0.1376, 0.747, 0.9361], ["O", "2i", 0.1465, 0.584, 0.7437], ["O", "2i", 0.1794, 0.9194, 0.5944], ["O", "2i", 0.2534, 0.928, 0.1543], ["O", "2i", 0.258, 0.5614, 0.3865], ["O", "2i", 0.2717, 0.1865, 0.7593], ["O", "2i", 0.4516, 0.2611, 0.2816]], "relaxed_in": "r²SCAN+U (U = 3 eV on Cu)", "starting_structure": "a measured one from the Crystallography Open Database"}, "ground_state": {"method": "r²SCAN+U", "program": "our DFT code", "energy_above_hull_meV_per_atom": 0, "magnetic_order": "ferromagnetic", "kind_of_order_is_decided_in_this_method": false}, "notes_on_the_results": {"notes": ["The remaining notes are on the crystal's structure and ground state.", "The magnetic order is undecided, since the lowest states are too close to rank with confidence.", "The gap depends on the order: in r²SCAN+U and on the same k-points, another state, with opposed spins and no net moment, has a gap that is 0.26 eV wider."]}, "run_times": {"this_property": ["Our DFT code, r²SCAN+U single point with Bader charges (21 atoms, 160 k-points, spin-polarised): 1.7 min on 16 vCPUs (AMD EPYC)."]}}